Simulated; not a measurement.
{"formula": "Pd2HfGe", "space_group": "Cmcm", "property": "band gap", "method": {"name": "HSE06, without phonons or spin–orbit coupling", "program": "dft", "known_error": "In our tests HSE06 closed several narrow gaps, of up to 0.3 eV, and an optical one of 0.75 eV. A zero can also be false where the real crystal has a lower symmetry."}, "values": {"band_gap_eV": 0.0}, "structure": {"cell": {"a": 3.743, "b": 9.94, "c": 7.081}, "sites": [["Pd", "8f", 0, 0.132, 0.0524], ["Hf", "4c", 0, 0.4501, 0.25], ["Ge", "4c", 0, 0.7345, 0.25]], "relaxed_in": "r²SCAN", "starting_structure": "a calculated one from the Alexandria database"}, "ground_state": {"method": "r²SCAN", "program": "dft", "energy_above_hull_meV_per_atom": 97, "band_gap_eV": 0.0, "band_gap_with_spin_orbit_eV": 0.0, "magnetic_order": "none"}, "run_times": {"this_property": ["HSE06 single point with band energies (8 atoms, 108 k-points, bands at 10 k-points): 16 s on 16 vCPUs (AMD EPYC)."]}}